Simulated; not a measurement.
{"fragment": "CH3C(CH)N", "formula": "C3H4N", "face": "CoSi(100)", "about": "Part of a network of reactions for the thermal atomic layer deposition of CoSi on itself. The slab was cut from the crystal at rev-vdW-DF2's lattice (a = 4.419 Å), and is 7.5 Å thick, with its lowest 50% of atoms held and Co and Si outermost. In rev-vdW-DF2 it had the lowest surface energy, by only 1 to 3%, of 29 endings of 6 low-index faces that aren't polar, each in its smallest cell, at chemical potentials midway between those of the film's equilibria with its two neighbouring solids. In rev-vdW-DF2's tests of this slab with Cl, CO and an adatom, a finer k-mesh than the energies' moved an energy of adsorption by up to 0.008 eV (0.5%), a wider cell (where the site was the same) by 0.005 eV (0.3%), and more held layers by 0.01 eV (0.7%), where the percentages are of those energies' mean size. The clean slab has no moment in rev-vdW-DF2, but r²SCAN+rVV10 has a magnetic state that is 20 meV an atom lower, which isn't used.", "method": "Plane-wave PAW DFT. rev-vdW-DF2 made the structures and vibrations, from starts that learned potentials proposed, and r²SCAN+rVV10, optB88-vdW and RPBE are single points on those structures. optB88-vdW is close kin to rev-vdW-DF2, so their agreement shows little, and RPBE has no dispersion, so it binds large fragments too weakly. A star marks what is adsorbed. Each fragment is alone in its cell on a clean face, where a film that grows is crowded and rough. Energies are electronic, with no zero-point energy unless they say so. The slab is Co48Si48, with its lowest 48 atoms held, in a cell of 1.17 nm² by 25 Å, with a dipole correction. Its k-mesh is 2×2 shifted for structures and 3×3 for energies, which are extrapolated from a Gaussian smearing of 0.2 eV. Each energy had a search for lower electronic states. rev-vdW-DF2's also tested for a magnet, and the other methods have spin only where it found one. Free molecules and solids were relaxed in rev-vdW-DF2 too, in cells and meshes of their own, and each method has one cutoff for them and the slab. Atoms count as bonded within 1.22 times the sum of their covalent radii plus 0.1 Å, and hollows of different stacking aren't told apart. Wavenumbers are with the slab held still, so by the reduced mass the stretch of a bond to one of its atoms is too low, by up to about half where that atom is much the lighter.", "search": "The learned potential PET-MAD relaxed 112 starts, which were made by docking it at random sites. It then tried 64 changes to the lowest. Another learned potential relaxed 144 more starts. DFT relaxed 5 of the proposed structures.", "known_errors": ["Against 9 binding energies of H, O and small molecules on Ru, Rh and Ir, derived from measurements, the mean absolute error was 0.33 eV (29% of the mean size) in rev-vdW-DF2, 0.49 (43%) in r²SCAN+rVV10, 0.33 (29%) in optB88-vdW and 0.29 (25%) in RPBE. In rev-vdW-DF2, all of them were too strong. RPBE's error is mostly that of NH₃ and two alkanes, which it binds too weakly or not at all. In rev-vdW-DF2, 7 differences between them of over 0.2 eV (0.61 on average) were 25% off, and 100% had the right sign. So rev-vdW-DF2 missed our pass mark (0.2 eV and 25%, with differences under 50% off and 85% right in sign). Trends between faces are barely tested. No measured case had a halogen, a precursor or a large ligand, or was on Mo or a compound.", "A random 75 early fragments were searched again, about three times as hard and from another seed. In rev-vdW-DF2 that found a state over 0.1 eV lower (3% of a mean formation energy) in 6 of them, by at most 0.8 eV. The larger ones among them had had about 50 to 65 starts on PET-MAD, where later ones have 112."], "first_starts_that_became_something_else_on_PET-MAD": {"cyclo[C(CH3)CHN]*": 5, "CH3CNCH*": 3}, "formation_energy_eV": {"reaction": "3 CH4(g) + NH3(g) → CH3C(CH)N* + 5.5 H2(g)", "rev-vdW-DF2": 2.87, "r²SCAN+rVV10": 3.22, "optB88-vdW": 2.82, "RPBE": 4.23, "range": "1.41 eV, 43% of their mean size (0.40 eV without RPBE)", "signs": "agree"}, "in_rev-vdW-DF2": {"bonded": "C to 1 Co and 1 Si; C to 1 Co; N to 1 Co and 2 Si", "bonds_to_the_slab_Å": {"C1–Si(s)": [1.89], "C1–Co(s)": [2.07], "C3–Co(s)": [2.06], "N8–Si(s)": [1.88, 1.91], "N8–Co(s)": [1.96]}, "own_bonds_Å": {"C1–H2": 1.1, "C1–C3": 1.41, "C3–C4": 1.5, "C4–H5": 1.1, "C4–H6": 1.1, "C4–H7": 1.1, "C3–N8": 1.39}, "bader_charge_e": -1.89, "bader_charges_e": {"C1": -0.76, "H2": 0.05, "C3": 0.34, "C4": 0.03, "H5": 0.02, "H6": 0.03, "H7": 0.03, "N8": -1.63}, "work_function_eV": {"clean": 4.79, "with_it": 4.26}, "d_band_centre_of_the_bonded_atoms_when_clean_eV": -1.05, "largest_move_of_a_slab_atom_Å": 0.23, "wavenumbers_cm-1": "106 122 180 265 303 389 431 543 598 682 823 895 986 1007 1103 1266 1350 1360 1423 1432 2940 2995 3031 3041", "poses_and_their_eV_above_it_on_the_structures_mesh": [["C to 1 Co and 1 Si; C to 1 Co; N to 1 Co and 2 Si", 0.0], ["C to 1 Co and 1 Si; C to 1 Co; N to 2 Co and 1 Si", 0.05], ["C to 1 Co and 1 Si; C to 1 Co; N to 1 Co and 2 Si", 0.18], ["C to 1 Co and 1 Si; N to 1 Co and 1 Si", 0.42], ["C to 1 Co; N to 1 Co and 2 Si", 0.52]], "structure_Å": "C1 0.00 0.00 1.61; H2 0.18 0.89 2.21; C3 0.77 -1.14 1.94; C4 1.70 -1.23 3.11; H5 1.86 -0.24 3.56; H6 1.28 -1.90 3.86; H7 2.67 -1.64 2.79; N8 0.72 -2.20 1.04; Si(s) -1.16 0.28 0.13; Co(s) 1.14 -0.60 -0.01; Si(s) -0.49 -2.37 -0.43; Si(s) 2.09 -3.00 0.05"}, "run_times": ["a search for a fragment's poses with the learned potential PET-MAD (104 atoms): 682 s on 16 vCPUs (AMD EPYC).", "relaxations with a learned potential, and not DFT (104 atoms): 24 s on one shared H100.", "rev-vdW-DF2 relaxation of a slab, 6 runs (96 to 104 atoms): 26 to 539 s each on 16 vCPUs (AMD EPYC, Intel Xeon).", "rev-vdW-DF2 single point on a slab, with a search for lower electronic states, 4 runs (96 to 104 atoms): 18 to 1,308 s each on 16 vCPUs (AMD EPYC, Intel Xeon).", "r²SCAN+rVV10 single point on a slab, with a search for lower electronic states, 2 runs (96 to 104 atoms): 173 to 179 s each on 16 vCPUs (AMD EPYC).", "optB88-vdW single point on a slab, with a search for lower electronic states, 2 runs (96 to 104 atoms): 42 to 127 s each on 16 vCPUs (AMD EPYC, Intel Xeon).", "RPBE single point on a slab, with a search for lower electronic states, 2 runs (96 to 104 atoms): 36 to 55 s each on 16 vCPUs (AMD EPYC).", "rev-vdW-DF2 force constants of an adsorbate by finite differences in the DFT code, 2 runs (104 atoms): 347 to 398 s each on 16 vCPUs (AMD EPYC)."]}